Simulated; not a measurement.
{"formula": "Cs2BaP2O6", "space_group": "R-3m", "property": "relaxed structure and formation energy", "method": {"name": "r²SCAN", "program": "dft", "known_error": "On oxides and halides in our tests, it missed measured formation enthalpies by 0.07 eV per atom and volumes by 1% on average. Its competing phases and elements may have used any of our builds. Put on one zero, their energies agreed within 0.13 meV per atom in nine of ten, but about one magnetic run in fifty ended in another state."}, "notes": ["A learned potential took the relaxation's first steps, and DFT finished it. No distortion of lower symmetry was looked for, except any that an order of spins or orbitals brings, so the crystal may be unstable against one.", "The hull is built from a list of measured and predicted phases of these elements, in the same method. Most of those were relaxed by a learned potential and then loosely by DFT, which in a few left the potential's cell as it was.", "The formation energy is relative to bcc Cs, bcc Ba, black P (measured enthalpies usually start from red P or else from white P, which lies higher) and O₂ molecules.", "Our list of phases has no other structure of this formula, so none was compared.", "The gap in r²SCAN is typically 20 to 30% too narrow, by our tests."], "structure": {"cell": {"a": 6.33, "c": 18.273}, "sites": [["Cs", "6c", 0, 0, 0.2297], ["Ba", "3a", 0, 0, 0], ["P", "6c", 0, 0, 0.44], ["O", "18h", 0.1343, 0.8657, 0.5841]], "relaxed_in": "r²SCAN", "before_relaxation": {"source": "a calculated one from the Alexandria database", "space_group": "R-3m", "cell": {"a": 6.371, "c": 18.717}, "sites": [["Cs", "6c", 0, 0, 0.2275], ["Ba", "3a", 0, 0, 0], ["P", "6c", 0, 0, 0.4406], ["O", "18h", 0.1347, 0.8653, 0.5831]]}}, "values": {"formation_energy_eV_per_atom": -2.611, "energy_above_hull_meV_per_atom": 10, "cohesive_energy_eV_per_atom": 5.09, "band_gap_eV": 5.26, "gap_is_direct": false, "least_direct_gap_eV": 5.66, "density_g_per_cm3": 4.41, "volume_Å3_per_atom": 19.21, "magnetic_order": "none", "dimensions_of_bonding": 3, "is_polar": false, "nearest_neighbours_Å": {"P–O": 1.54, "Ba–O": 2.65, "Cs–O": 3.21}, "neighbours": {"Cs": "12 O (6 at 3.21, 3 at 3.46 and 3 at 3.71 Å) [distorted CsO₁₂ cuboctahedron]", "Ba": "6 O at 2.65 Å [BaO₆ octahedron]", "P": "3 O at 1.54 Å and 1 P at 2.19 Å", "O": "1 P at 1.54 Å, 1 Ba at 2.65 Å and 4 Cs (2 at 3.21, 1 at 3.46 and 1 at 3.71 Å)"}, "shortest_distances_of_other_pairs_Å": {"Cs–P": 3.65}, "lowest_mixture_of_other_formulas": [{"formula": "Cs2BaP2O7", "space_group": "P2_1/c", "share_of_atoms": 0.459, "formation_energy_eV_per_atom": -2.706, "structure_is_from": "the Materials Project"}, {"formula": "CsBaPO4", "space_group": "Pnma", "share_of_atoms": 0.368, "formation_energy_eV_per_atom": -2.854, "structure_is_by_analogy": true}, {"formula": "Cs4P2O7", "space_group": "P6_3/mmc", "share_of_atoms": 0.124, "formation_energy_eV_per_atom": -2.413, "structure_is_by_analogy": true}, {"formula": "Cs3P7", "space_group": "P4_1", "share_of_atoms": 0.048, "formation_energy_eV_per_atom": -0.558, "structure_is_from": "the Materials Project"}], "energy_above_that_mixture_meV_per_atom": 10}, "notes_on_the_results": {"notes": ["Through its 6 O, Ba shares corners with 6 P. Through its 3 O, P shares corners with 3 Ba. That count leaves out Cs.", "The relaxed crystal is itself among the listed phases, one from Alexandria.", "No moments survive from a start with parallel spins.", "The band gap is indirect, from the zone-boundary point k = (0, 0, 1.5) to Γ. The least direct gap lies at Γ. Here k is in the reciprocal axes of the conventional cell."]}, "run_times": {"relaxation_and_ground_state": ["The learned potential PET-MAD, first guess at the structure, which DFT may not use (11 atoms): 12 s on 4 vCPUs (Intel Xeon).", "r²SCAN single point, 2 runs (11 atoms): 5 s (200 k-points) and 10 s (4×4×4 k-mesh, spin-polarised) on 4 vCPUs.", "r²SCAN relaxation (11 atoms, 4×4×4 k-mesh, 6 steps): 13 s on 4 vCPUs (Intel Xeon).", "r²SCAN single point with band energies, 3 runs (11 atoms, 4×4×4 k-mesh): from 6 s (bands at 50 k-points) to 15 s (bands at 18 k-points) on 4 vCPUs, summing to 32 s.", "Together these used 4.8 vCPU-minutes."]}}